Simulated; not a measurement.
{"formula": "Ca2CoHfO6", "space_group": "P2_1/c", "property": "electric field gradients and quadrupole couplings", "method": {"name": "r²SCAN+U (U = 2.3 eV on Co)", "program": "dft", "known_error": "In our tests on 74 crystals, none a known magnet or with a U, 83 quadrupole couplings lay typically 10% from the measured ones, but small ones can be far off, and in four salts with nearly degenerate d orbitals Fe's Mössbauer splittings were mostly 1.6 to 3 times too large."}, "notes": ["The gradients are for atoms at rest. Vzz is the tensor's principal value of largest size. A coupling is the size of eQVzz/h, for the isotope's tabulated quadrupole moment Q (Stone, IAEA, INDC(NDS)-0833, 2021). A site's number counts its element's sites in the structure's order.", "Spin–orbit coupling is left out, which can move the gradients at and beside Hf. In our tests it moved some heavy elements' by next to nothing, and Bi's in Bi₂Se₃ by over half.", "The gradients are those of the magnetic state, whose order, uneven filling of the orbitals or slight distortion can give a site a gradient or an asymmetry that the structure's symmetry forbids. Where it makes a site's atoms differ, the largest is given. An NQR line leaves out the hyperfine field of that order, which would split it.", "The remaining notes are on the crystal's structure and ground state.", "In our tests on oxides, the gap in r²SCAN with a U missed measured ones by 0.5 eV on average, and was about as often too wide as too narrow.", "r²SCAN+U can choose the wrong magnetic order, or give one to a crystal that really has none."], "caution": "The crystal's structure or ground state is in some doubt; see the notes after the results.", "structure": {"cell": {"a": 5.396, "b": 5.47, "c": 9.329, "beta": 124.77}, "sites": [["Ca", "4e", 0.2388, 0.0429, 0.7484], ["Co", "2a", 0, 0, 0], ["Hf", "2d", 0.5, 0, 0.5], ["O", "4e", 0.1539, 0.2195, 0.4585], ["O", "4e", 0.2375, 0.6994, 0.4587], ["O", "4e", 0.3182, 0.0202, 0.2385]], "relaxed_in": "r²SCAN+U (U = 2.3 eV on Co)", "starting_structure": "a guess, made by putting other elements into a known structure and scaling its cell"}, "values": {"sites": {"Ca": {"Vzz_1e21_V_per_m2": -2.17, "asymmetry": 0.45, "isotope": "43Ca", "quadrupole_coupling_size_MHz": 2.14, "highest_NQR_line_MHz": 0.449}, "Co": {"Vzz_1e21_V_per_m2": 14.0, "asymmetry": 0.24, "Vzz_axis": "at 53° to its shortest bond (to O)", "isotope": "59Co", "quadrupole_coupling_size_MHz": 143, "highest_NQR_line_MHz": 30.4}, "Hf": {"Vzz_1e21_V_per_m2": -3.2, "asymmetry": 0.49, "isotope": "177Hf", "quadrupole_coupling_size_MHz": 261, "highest_NQR_line_MHz": 54.5}, "O1": {"Vzz_1e21_V_per_m2": 9.04, "asymmetry": 0.35, "isotope": "17O", "quadrupole_coupling_size_MHz": 5.6, "highest_NQR_line_MHz": 1.64}, "O2": {"Vzz_1e21_V_per_m2": 8.88, "asymmetry": 0.04, "isotope": "17O", "quadrupole_coupling_size_MHz": 5.5, "highest_NQR_line_MHz": 1.65}, "O3": {"Vzz_1e21_V_per_m2": 8.94, "asymmetry": 0.05, "isotope": "17O", "quadrupole_coupling_size_MHz": 5.54, "highest_NQR_line_MHz": 1.66}}}, "ground_state": {"method": "r²SCAN+U", "program": "dft", "energy_above_hull_meV_per_atom": 68, "magnetic_order": "antiferromagnetic"}, "notes_on_the_results": {"notes": ["By Löwdin's projections, Co's d orbitals hold 7.02 electrons, and dxy + dx²−y² − (dxz + dyz)/2 − dz² is +0.46, with z along the axis of Vzz. These counts move charge from anions to cations, so they compare only between sites with like neighbours, and to about 0.03 electron. A positive imbalance makes Vzz more positive, but uneven p orbitals, which aren't counted, often outweigh it.", "The remaining notes are on the crystal's structure and ground state.", "The electrons with a U may settle in several states, and this is the lowest that a search found in this cell."]}, "run_times": {"this_property": ["r²SCAN+U single point with electric field gradients (40 atoms, 96 k-points, spin-polarised): 2.8 min on 16 vCPUs (AMD EPYC).", "r²SCAN+U single point (40 atoms, 96 k-points, spin-polarised): 2.7 min on 16 vCPUs (AMD EPYC).", "Together these used 87 vCPU-minutes."]}}